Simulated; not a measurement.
{"formula": "Cd2As3I", "space_group": "C2/c", "property": "band gap under pressure", "method": {"name": "r²SCAN+rVV10, from cells of slightly less and more volume with the shape and atoms relaxed, at 0 K", "program": "dft", "known_error": "In our tests of r²SCAN on nine mostly stiff crystals without moments, the gap's dE/d ln V was on average 1.0 eV from the measured one and its dE/dP 7 meV per GPa, though a soft crystal's error per GPa can be many times that."}, "notes": ["The slopes leave out spin–orbit coupling, which can change them.", "The remaining notes are on the crystal's structure and ground state.", "The gap in r²SCAN+rVV10 is typically 20 to 30% too narrow, by our tests."], "caution": "Some of these results are doubtful; see the notes after them.", "values": {"gap_slope_with_pressure_meV_per_GPa": 17.4, "gap_slope_with_log_volume_eV": -0.77, "least_direct_gap_slope_with_log_volume_eV": -0.66, "hydrostatic_bulk_modulus_GPa": 44.5}, "structure": {"cell": {"a": 8.469, "b": 9.619, "c": 7.98, "beta": 100.77}, "sites": [["Cd", "8f", 0.2452, 0.1444, 0.2917], ["As", "4e", 0, 0.7903, 0.25], ["As", "8f", 0.1242, 0.0476, 0.9703], ["I", "4e", 0, 0.3733, 0.25]], "relaxed_in": "r²SCAN+rVV10", "starting_structure": "a measured one from the Crystallography Open Database"}, "ground_state": {"method": "r²SCAN+rVV10", "program": "dft", "energy_above_hull_meV_per_atom": 0, "band_gap_eV": 1.11, "band_gap_with_spin_orbit_eV": 1.11, "magnetic_order": "none"}, "notes_on_the_results": {"notes": ["With 2% less and more volume (steps of 0.02 in ln V), and the shape and atoms relaxed, the pressure changes by +0.93 and −0.85 GPa, which is a bulk modulus of 44.5 GPa. Each 1% of volume changes a by 0.29%, b by 0.28% and c by 0.39%, and the angles too.", "The r²SCAN+rVV10 gap changes by +13 meV when squeezed and by −18 meV when stretched, so dE/d ln V is −0.77 eV and dE/dP is 17.4 meV per GPa.", "The least direct gap changes by +11 meV when squeezed and by −15 meV when stretched, so its dE/d ln V is −0.66 eV and its dE/dP is 14.9 meV per GPa.", "A slope of under 1 eV in the volume is within the method's error, so even its sign is unsure."]}, "run_times": {"this_property": ["r²SCAN+rVV10 relaxation in a fixed cell, 7 runs (12 atoms, 147 k-points): from 12 s (1 step) to 38 s (5 steps) on 16 vCPUs (AMD EPYC), summing to 3.1 min.", "r²SCAN+rVV10 single point with band energies, 3 runs (12 atoms, 32 k-points): from 11 s to 12 s (both of those: bands at 48 k-points) on 16 vCPUs (AMD EPYC), summing to 35 s.", "Together these used 59 vCPU-minutes."]}}